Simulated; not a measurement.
{"formula": "LaPt2Si3", "space_group": "I4/mmm", "property": "Bader charges", "method": {"name": "r²SCAN, with Bader's analysis of the density", "program": "our DFT code", "known_error": "In our tests on over 100 crystals, our DFT code's and VASP's mean charges of an element differed by 0.01 e in the median, and by about 0.3 e at most, in perchlorates, where our DFT code's match a calculation with all the electrons."}, "notes": ["Sites are numbered by element in the order of the structure's list, and are given only where an element's atoms differ by 0.05 e or more.", "A Bader charge is not an oxidation state: in a salt it's usually smaller, and in an alloy it also counts how the atoms share the space.", "Our own script averages the atoms' charges, and gives any maximum of the density on a bond between two like atoms of a non-metal or metalloid to those atoms.", "Electrons between the atoms, as in an electride, count as an atom's unless the density has a maximum there.", "The values leave out spin–orbit coupling."], "values": {"mean_charges_e": {"La": 1.6, "Pt": -1.56, "Si": 0.51}, "charges_of_unlike_sites_e": {"Pt1": -1.17, "Pt2": -1.95, "Si1": 0.57, "Si2": 0.47}, "mean_basin_volumes_Å3": {"La": 19.8, "Pt": 22.9, "Si": 14.9}}, "structure": {"cell": {"a": 4.204, "c": 24.948}, "sites": [["La", "4e", 0, 0, 0.1481], ["Pt", "4d", 0, 0.5, 0.25], ["Pt", "4e", 0, 0, 0.4053], ["Si", "4e", 0, 0, 0.3047], ["Si", "8g", 0, 0.5, 0.0468]], "relaxed_in": "r²SCAN", "starting_structure": "a calculated one from the Alexandria database"}, "ground_state": {"method": "r²SCAN", "program": "our DFT code", "energy_above_hull_meV_per_atom": 95, "magnetic_order": "none"}, "run_times": {"this_property": ["Our DFT code, r²SCAN single point with Bader charges (12 atoms, 400 k-points): 44 s on 4 vCPUs (Intel Xeon)."]}}